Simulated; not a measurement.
{"formula": "CuAuAl2O4", "space_group": "P-6m2", "property": "elastic stiffness", "method": {"name": "r²SCAN, from the stresses under strains of about 1% with the atoms relaxed, at 0 K", "program": "dft", "known_error": "In our tests of r²SCAN on semiconductors and insulators without moments, the bulk modulus was typically 6% from the measured one (167 crystals), and the shear modulus 4%, mostly too high (57)."}, "notes": ["The constants are the independent ones, in Voigt's notation, with x along a and y in the plane of a and b.", "The first three moduli are a polycrystal's, as Hill's means of Reuss's and Voigt's bounds, and they give the sound speeds and the Debye temperature. The hydrostatic bulk modulus is a single crystal's, in the limit of zero pressure. The minimum conductivity is Cahill's estimate of what vibrations alone would carry in the same solid fully disordered, at high temperature, and isn't the crystal's.", "An elastically stable crystal can still have unstable vibrations.", "The values leave out spin–orbit coupling.", "The remaining notes are on the crystal's structure and ground state.", "r²SCAN binds monovalent Cu in oxides too weakly against divalent Cu and the metal, by about 0.1 eV for each Cu atom in our test against measurement. So it makes Cu₂O unstable against CuO and Cu, though the real one is stable.", "r²SCAN puts Cu's and Ag's filled d levels too high, so such a compound's gap is typically 0.8 to 1.5 eV too narrow, and can close."], "caution": "Some of these results are doubtful; see the notes after them.", "values": {"bulk_modulus_GPa": 192, "shear_modulus_GPa": 82.2, "young_modulus_GPa": 216, "poisson_ratio": 0.31, "elastically_stable": true, "elastic_constants_GPa": {"C11": 325, "C12": 94.6, "C13": 97.2, "C33": 547, "C44": 37.7}, "density_g_per_cm3": 7.46, "hydrostatic_bulk_modulus_GPa": 187, "bulk_modulus_bounds_GPa": [187, 197], "shear_modulus_bounds_GPa": [65.8, 98.7], "universal_anisotropy_index": 2.6, "bulk_over_shear_modulus": 2.34, "young_moduli_along_x_y_z_GPa": [289, 289, 501], "linear_compressibilities_along_x_y_z_per_TPa": [2.13, 2.13, 1.07], "longitudinal_sound_speed_km_per_s": 6.36, "transverse_sound_speed_km_per_s": 3.32, "mean_sound_speed_km_per_s": 3.71, "debye_temperature_K": 505, "minimum_lattice_thermal_conductivity_W_per_m_K": 1.5}, "structure": {"cell": {"a": 2.875, "c": 11.766}, "sites": [["Cu", "1a", 0, 0, 0], ["Au", "1d", "1/3", "2/3", 0.5], ["Al", "2i", "2/3", "1/3", 0.2394], ["O", "2g", 0, 0, 0.158], ["O", "2h", "1/3", "2/3", 0.3198]], "relaxed_in": "r²SCAN", "starting_structure": "a calculated one from the Open Quantum Materials Database"}, "ground_state": {"method": "r²SCAN", "program": "dft", "energy_above_hull_meV_per_atom": 77, "magnetic_order": "none"}, "notes_on_the_results": {"notes": ["The crystal is so anisotropic that its polycrystal's shear modulus, and what follows from that, is only a rough guide."]}, "run_times": {"this_property": ["r²SCAN relaxation in a fixed cell for the elastic constants, 3 runs (8 atoms, 300 k-points): from 12 s (3 steps) to 15 s (4 steps) on 4 vCPUs (AMD EPYC), summing to 40 s.", "r²SCAN relaxation in a fixed cell for the elastic constants, 2 runs (8 atoms, 300 k-points, 5 steps): 13 s each on 16 vCPUs (AMD EPYC).", "Together these used 9.6 vCPU-minutes."]}}